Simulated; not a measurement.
{"formula": "Hf4VZn3", "space_group": "P4/mmm", "property": "magnetic ground state among collinear orders", "method": {"name": "r²SCAN", "program": "dft", "known_error": "On metals of V to Ni other than oxides and halides in our tests, it told rightly whether a magnet has a net moment or is an antiferromagnet in 82 of 96, made strong magnets' net moments 14% too large on average, and gave moments to 13 of 22 that have no magnetic order. Its competing phases and elements may have used any of our builds. Put on one zero, their energies agreed within 0.13 meV per atom in nine of ten, but about one magnetic run in fifty ended in another state."}, "notes": ["The moments are spins alone, and a site's is that within a sphere whose radius is about 0.4 of its atom's shortest bond.", "The values with spin–orbit coupling rest on a further run, with no atom moved and the spins started along c. All the others leave it out.", "Plain r²SCAN's moments in the antiferromagnetic metals that we tested were about right where the measured ones are large, but 1 to 2 μB too high where those are about 2 μB or less. Plain r²SCAN also gives moments, small or large, to many metals that have no magnetic order."], "caution": "Some of these results are doubtful; see the notes after them.", "structure": {"cell": {"a": 3.3, "c": 13.185}, "sites": [["Hf", "2g", 0, 0, 0.1272], ["Hf", "2g", 0, 0, 0.3764], ["V", "1c", 0.5, 0.5, 0], ["Zn", "1d", 0.5, 0.5, 0.5], ["Zn", "2h", 0.5, 0.5, 0.2522]], "relaxed_in": "r²SCAN", "starting_structure": "a calculated one from the Alexandria database"}, "values": {"magnetic_order": "antiferromagnetic", "kind_of_order_is_decided_in_this_method": true, "net_moment_μB_per_formula_unit": 0.0, "site_moments_μB": {"V": [2.21, -2.21]}, "with_spin_orbit": {"sizes_of_spin_moments_μB": {"V": 2.2}}, "without_it_on_the_same_k_points": {"sizes_of_spin_moments_μB": {"V": 2.21}}, "list_of_orders": [{"order": "spins opposed in all of the V–V pairs at 3.31 Å and half at 13.08 Å", "energy_meV_per_magnetic_atom": -65}, {"order": "the ground state's order (spins opposed in all of the V–V pairs at 3.31 Å and none at 13.08 Å)", "energy_meV_per_magnetic_atom": -63}, {"order": "spins opposed in all of the V–V pairs at 3.31 Å and all at 13.08 Å", "energy_meV_per_magnetic_atom": -63}, {"order": "spins opposed in half of the V–V pairs at 3.31 Å and none at 13.08 Å", "energy_meV_per_magnetic_atom": -16.9}, {"order": "parallel spins", "energy_meV_per_magnetic_atom": 0}]}, "ground_state": {"method": "r²SCAN", "program": "dft", "energy_above_hull_meV_per_atom": 0}, "notes_on_the_results": {"notes": ["By their coarse meshes of k-points, the list's energies can be several meV off.", "Spins are opposed in all of the V–V pairs at 3.30 Å and in none at 4.67 Å. The spins form alternating (110) layers, 2.3 Å apart.", "This is the lowest state found from nine collinear starts. The list's distances and energies, per V, are from rougher runs with fewer k-points, on the structure relaxed from parallel spins. With the two compared states relaxed and with the full k-points, this state lies 87 meV per V below parallel spins. The order that is lowest in the list ends 0.5 meV per V above this one. The list leaves out further states, from +1.1 up."]}}